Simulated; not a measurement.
{"formula": "Pt2SnS6", "space_group": "C2/m", "property": "point defect", "of": {"defect": "interstitial H"}, "method": {"name": "r²SCAN+rVV10 supercell at one k-point, searched from several starting structures in PBEsol, corrected for its size, and set against HSE06's band edges", "program": "VASP 6.6.1, with our DFT code for the band edges and the permittivity, and pydefect 0.10.1 for the correction"}, "notes": ["Charges from +1 to −1 were calculated, in a supercell of 54 atoms whose images lie 10.7 Å apart. There, at one mean-value k-point, away from Γ, VASP relaxed eleven defect structures with PBEsol, and then, with r²SCAN+rVV10, the best at each charge that the defect held. A relaxation stops, often at its first step in the second functional, once it is predicted to gain under 4 meV more in the first or 8 meV in the second, and that gain is counted. One that runs out of steps may have up to 50 meV left. The size correction (after Kumagai and Oba) uses a static permittivity of 6.4 to 16.0 by axis.", "H₂ is taken as no richer than at 1000 K and 1 bar, and all else is at 0 K. Steam and hydrogen's other gaseous compounds are counted only as solids at 0 K, so in a crystal that hydrogen reduces easily the true formation energy is higher.", "The remaining notes are on the crystal's structure and ground state.", "The gap in r²SCAN+rVV10 is typically 20 to 30% too narrow, by our tests."], "caution": "Some of these results are doubtful; see the notes after them.", "structure": {"cell": {"a": 11.417, "b": 3.579, "c": 9.937, "beta": 113.78}, "sites": [["Pt", "4i", 0.3312, 0, 0.6641], ["Sn", "2a", 0, 0, 0], ["S", "4i", 0.0165, 0, 0.2647], ["S", "4i", 0.3206, 0, 0.42], ["S", "4i", 0.3257, 0, 0.9016]], "relaxed_in": "r²SCAN+rVV10", "starting_structure": "a calculated one from the Alexandria database"}, "values": {"host_band_gap_eV": 1.93, "stable_charges": [1, 0, -1], "transition_levels": [{"charges": "+1/0", "above_valence_band_eV": 1.24, "below_conduction_band_eV": 0.69}, {"charges": "0/-1", "above_valence_band_eV": 1.33, "below_conduction_band_eV": 0.59}], "formation_energy_with_fermi_level_at_valence_band_top_eV": {"+1": 0.19, "0": 1.43, "-1": 2.77}, "formation_energy_with_fermi_level_in_mid_gap_eV": 1.15, "growth_for_these_energies": {"favours_the_defect": "most", "chemical_potentials_from_elements_at_0_K_eV": {"H": -0.71}, "in_equilibrium_with": ["H₂ gas at 1000 K and 1 bar"]}, "unpaired_electrons": {"+1": 0, "0": 1, "-1": 0}}, "ground_state": {"method": "r²SCAN+rVV10", "program": "our DFT code", "energy_above_hull_meV_per_atom": 0, "magnetic_order": "none"}, "notes_on_the_results": {"notes": ["Aligned by the mean electrostatic potential, HSE06's valence-band top lies 0.27 eV below r²SCAN+rVV10's, and its conduction-band bottom 0.26 eV above r²SCAN+rVV10's, whose gap is 1.40 eV with the supercell's settings. These values leave out spin–orbit coupling, which widens the ground state's gap by 0.02 eV. Unless it is said below, a deep level stays put while those edges move, so its depth changes by that edge's shift.", "At a charge of +1, it has 1 S at 1.34 Å. At a charge of 0, with one unpaired electron and 78% of the atoms' spin on one Pt and one S, it has 1 S at 1.35 Å. At a charge of −1, it has 1 S at 1.36 Å.", "At a charge of 0 the defect can capture a hole from the valence-band top, which frees 1.24 eV. Its luminescence isn't settled, since with the atoms held the charge of +1 didn't stay on the defect, so these numbers are only for information. The atoms then rearrange, by 8.0 amu^½ Å in mass-weighted distance, and give 0.87 eV to phonons, so the emission peaks at 0.37 eV. Of that relaxation, 0.03 eV is the correction for the cell's size, mostly for the ions' polarisation beyond it. The motion and its forces are only those within the cell. An atom moves by 1.5 Å or more, so that distance is too long if a like site lies nearer. By the forces that set off that motion, the phonons' mean energy is 24 meV, and so the Huang–Rhys factor is 37. That makes the band 0.34 eV wide at half its height in the cold, and 0.52 eV at 300 K. The two states' parabolas cross 0.04 eV up, which is the classical barrier to capture without light. Any error in HSE06's gap passes into these energies.", "H is bonded at −1 as it is at +1, so it isn't a hydride there, and the two electrons are on the host.", "The charge 0 is stable by only 0.05 eV, which is within this method's error, so it may not be stable at all. Only its likeliest places were calculated, so a lower one may have been missed. Only the nearest neighbours are listed, so longer bonds may be left out."], "on_the_method": {"known_error": "This sort of defect wasn't checked systematically, but donors' levels deeper than 0.1 eV were 0.4 eV from measured ones on average, and anion vacancies' 0.6 eV; formation energies were 0.5 eV off for Schottky and Frenkel pairs, nearly all in halides, and a like calculation of neutral oxygen vacancies was 0.8 eV off."}}, "run_times": {"this_property": ["Our DFT code, r²SCAN single point, 2 runs (9 atoms): 9 s (54 k-points) and 17 s (240 k-points) on 4 vCPUs (AMD EPYC).", "Our DFT code, r²SCAN single point with band energies, 4 runs (9 atoms, 54 k-points): from 10 s (bands at 15 k-points) to 17 s (bands at 103 k-points) on 4 vCPUs (AMD EPYC), summing to 50 s.", "Our DFT code, HSE06 single point with band energies (9 atoms, 120 k-points, bands at 8 k-points): 2.9 min on 16 vCPUs (Intel Xeon).", "Our DFT code, r²SCAN single point with band energies (9 atoms, 135 k-points, bands at 4 k-points): 14 s on 4 vCPUs (Intel Xeon).", "Our DFT code, r²SCAN DFPT Γ-point phonons, permittivity and Born charges with their ground state (9 atoms, 120 k-points, further k-points of its own for the field's response): 1.8 min on 16 vCPUs (Intel Xeon).", "pydefect, finite-size charge corrections, 17 runs: 2 to 5 s each on 4 vCPUs (Intel Xeon), summing to 59 s.", "Its runs, timed or not, include those on the perfect crystal, and any on an element, but not those behind its hull of competing phases."]}}